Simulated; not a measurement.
{"formula": "Y3Fe2Ge3", "space_group": "Cmcm", "property": "altermagnetism and spin splitting", "method": {"name": "r²SCAN", "program": "dft", "known_error": "Its classing of a given order agreed with a second analysis for all 137 antiferromagnets in our tests, so it is as sure as the calculated order and structure."}, "notes": ["In the calculated order, spins are opposed in all of the Fe–Fe pairs at 3.19 Å and in none at 4.16 Å. The real crystal's pattern can be another.", "The remaining notes are on the crystal's structure and ground state.", "r²SCAN puts the magnetic metals Cr, Fe and Co too low in energy beside many of their compounds, so one that has been made can seem unstable, most of all where that element is among its competing phases.", "r²SCAN can give a metal moments that are too large, or that the real one lacks, and can choose the wrong order."], "values": {"is_altermagnet": false, "largest_spin_moment_within_a_sphere_μB": 2.64, "best_other_order_less_best_altermagnet_meV_per_magnetic_atom": -60}, "structure": {"cell": {"a": 4.155, "b": 10.842, "c": 14.092}, "sites": [["Y", "4c", 0, 0.1403, 0.25], ["Y", "8f", 0, 0.4224, 0.114], ["Fe", "8f", 0, 0.279, 0.5831], ["Ge", "4c", 0, 0.8365, 0.25], ["Ge", "8f", 0, 0.117, 0.0415]], "relaxed_in": "r²SCAN", "starting_structure": "a guess, made by putting other elements into another crystal's structure, and relaxing or resizing it with learned potentials"}, "ground_state": {"method": "r²SCAN", "program": "dft", "energy_above_hull_meV_per_atom": 77, "magnetic_order": "antiferromagnetic"}, "notes_on_the_results": {"notes": ["It isn't an altermagnet, since an inversion takes one spin's atoms to the other's, which makes the two spins' bands the same at every k-point. Of the orders that were searched, the best altermagnet lies 60 meV per Fe higher. That compares the best order of each sort on the structure and k-points of the search's rougher runs, and so leaves out what each gains by relaxing."]}}